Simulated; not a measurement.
{"what": "the O 1s and Al 2p XPS lines at a defect", "defect": "a dangling bond on O, backed by two Al", "place": "1.3 Å into the amorphous Al₂O₃ from interface 1, monolayer WSe₂ under amorphous Al₂O₃", "stack": "amorphous Al₂O₃ on monolayer WSe₂", "series": ["XPS lines: the dangling bonds of one stack, in a stack of amorphous Al₂O₃ on monolayer WSe₂"], "model": "The clean cell has 220 atoms and is 13.2 × 11.4 Å in the plane. It repeats 6 Å of monolayer WSe₂ and 13 Å of amorphous Al₂O₃, with no vacuum. The periodic stack alternates unstrained monolayer WSe₂ with amorphous Al₂O₃, whose outermost O atoms are 11 Å apart, across van der Waals gaps. The oxide's faces have 2.7 H atoms per nm², in six hydroxyl groups and one water molecule that is bound to Al. The oxide was melted and quenched alone, between flat walls, on the learned potential NEP89, and then annealed on the learned potential PET-MAD, while a restraint kept the film from polarising along the normal. This one was chosen from 8 that r²SCAN+rVV10 relaxed, by their energies, gaps, built-in fields and odd coordinations. r²SCAN+rVV10 aged it by keeping whichever of 126 local disturbances lowered it, and relaxed its atoms and its period. It is one model of many possible local structures.", "method": "XPS binding energies by ΔSCF in VASP 6.6.1, with plane waves to 420 eV and PAW potentials, in the screened hybrid HSE06, the meta-GGA r²SCAN and the GGA PBEsol, each self-consistent. A binding energy is the total energy with one core electron taken from one atom, less the ground state's, with the atoms held. The valence electrons relax about the hole. The hole is spherical and has no spin, and the other core electrons are frozen, so there are no multiplets, spin–orbit splittings, satellites or widths. The structures were relaxed beforehand in our DFT code's HSE06 with D3(BJ). The runs have the one k-point (¼, ¼, ¼). The electron leaves the cell, and the hole's periodic images are removed by this study's own solution of Komsa and Pasquarello's model, with the layers' calculated optical permittivities. That leaves a lone hole at its nearest interface, with the thick layer on each side going on for ever, and with any layer of under 8.5 Å between them as it is. No layer has free carriers. That model has 0.9 Å of vacuum on each side of the monolayer, which best fitted the calculated potential about holes in such stacks. The defect has the lowest form that a search found near its site, from starts that were built by rule or proposed by learned potentials. It's named as it was built, and its bonds show what it became. Only a few of the added and near atoms have a hole. Most near ones were picked for a bond to an added atom or for the largest change of their potential in our DFT code, so they aren't typical. Each charge has the spin that a search for lower electronic states found in our DFT code, and keeps it with the hole. Of the charges that stayed at the defect, those given are up to three that HSE06 has lowest as the Fermi level crosses the gap of monolayer WSe₂, with the one at its top, and the neutral one of a bare O vacancy. None under −4 was tried, and those over +4 only for some impurities and added protons. The defect's own images are removed by that model too, with static permittivities, and its cell is lined up with the clean stack at the far atoms. The PAW files are Al_GW, H, O, Se_GW and W_sv_GW. VASP's warning from BRMIX comes once, as a charged cell's run starts from neutral atoms' densities, and is harmless there. Where mixing didn't settle, a run went on by direct minimisation, and any error from FEXCP is that first try's.", "known_errors": "Against measurements, this study's HSE06 values (r²SCAN's at metals) were off on average by 0.32 eV (28.4%) in 55 shifts of atoms at interfaces or defects (with the right sign in 50 of the 51 of 0.3 eV or more), 0.33 eV (12.1%) in 16 shifts between layers (with the right sign in 16 of the 16 of 0.3 eV or more) and 0.42 eV (42% of a typical shift of 1 eV) in 38 lines counted from another element's or from a metal's Fermi level. Our marks are 25% with nine right signs in ten for each of the first two groups, and 0.5 eV for the third. By those, the first misses. Without GeO₂'s values, whose miss led us to change Ge's PAW file, the first group was 0.29 eV (26.6%) off, and the first misses. 49 more measured values have no calculated one. A measured peak's assignment to a bonding is itself often inferred, and some were measured on another shell, as Ga's and Ge's 3d. Of the shifts in the first two groups, O's 12 were 0.50 eV (32.1%) off. As a test of the frozen core, HSE06's shifts between gas molecules were set against all-electron ΔSCF in PySCF: O 1s was, on average over 15 shifts, 0.02 eV (1%) off; Al 2p was, on average over 2 shifts, 0.15 eV (12%) off. In r²SCAN, a cell of twice the area moved six shifts in three clean stacks by up to 0.04 eV (4% of a shift of 1 eV), and a 4 × 4 mesh of k-points by up to 0.01. A shift between two layers includes this model's interface dipole. Its error can only be judged from the band offsets, which have the functional's own error too. Over this study's defects the size checks average 0.02, 0.03 and 0.07 eV at charges 0, ±1 and ±2 (about 9, 3 and 6% of the initial-state changes), though far-reaching forms have none. At ±3 and ±4, where few have one, the correction for the defect's images averages 0.4 eV (25%). No higher charge has one, so those are the least sure. ", "conventions": "A shift is positive where the binding energy is higher, and counts from a layer's mean line in the clean stack: O 1s and Al 2p from that of the amorphous Al₂O₃. A mean line is that of the layer's regular inner atoms, with their mean initial state and the mean screening of up to three of them. A shift's initial-state part is that of the core's Kohn–Sham level in the ground state, and its final-state part is the rest, which comes from how the hole is screened. Each binding energy is calculated as a difference from the same line in a gas, and put on an absolute scale by the measured O 1s at 539.9 eV in H₂O (as given in Huang, J. Chem. Theory Comput., 20, 7990, 2024) and Al 2p at 79.33 eV in Al(C₅H₇O₂)₃ (as given in Schaaf, Lawrence Berkeley Laboratory preprint LBL-4176, 1975, on an old scale that is probably about 0.2 eV low). A shift uses no measured value. The valence edge of monolayer WSe₂ is the lone sheet's, at the layer's middle in the clean stack, in each functional's own bands, and a crystal's includes spin–orbit coupling. Its distance from this cell's last filled level is our DFT code's, with r²SCAN's for PBEsol. A measurement from the Fermi level is higher by that level's height over the edge. An IAO charge is an atom's charge in our DFT code's intrinsic atomic orbitals, in HSE06, without the hole. Atoms keep their numbers in the clean stack. A depth counts from the plane that divides two layers, which an interface's own atoms can lie on either side of. Interface 1 is monolayer WSe₂ under amorphous Al₂O₃. Interface 2 is monolayer WSe₂ over amorphous Al₂O₃. Added atoms follow the last. A change is an atom's binding energy with the defect, less its own in the clean stack. Places in Å count from the defect's centre, with z across the layers. A size check is what a cell of twice the area, relaxed again, would add to a line's initial-state part, going by the potential at that atom in our DFT code's HSE06. The values don't include it.", "mean_lines_of_the_clean_stack": [{"line": "Al 2p", "layer": "amorphous Al₂O₃", "inner_atoms": 34, "of_which_a_hole_counts_in_the_mean": 3, "shift_eV": "the zero", "Al 2p binding energy from the valence edge of monolayer WSe₂, eV": {"HSE06": 74.29, "r²SCAN": 74.41, "PBEsol": 74.52}, "standard_deviation_of_their_initial_state_shifts_in_PBEsol_eV": 0.36, "slope_of_the_layer's_initial_state_shifts_along_z_in_PBEsol_eV_per_nm": -0.14, "part of the line that is screening by the other layers, in the continuum model, eV": -0.05}, {"line": "O 1s", "layer": "amorphous Al₂O₃", "inner_atoms": 62, "of_which_a_hole_counts_in_the_mean": 3, "shift_eV": "the zero", "O 1s binding energy from the valence edge of monolayer WSe₂, eV": {"HSE06": 530.81, "r²SCAN": 531.01, "PBEsol": 531.2}, "standard_deviation_of_their_initial_state_shifts_in_PBEsol_eV": 0.43, "slope_of_the_layer's_initial_state_shifts_along_z_in_PBEsol_eV_per_nm": -0.14, "part of the line that is screening by the other layers, in the continuum model, eV": -0.05}], "the_same_atoms_in_the_clean_stack": [{"atom": "O115", "place": "1.3 Å into the amorphous Al₂O₃ from interface 1", "bonds_angstrom": {"H213": 0.968, "Al85": 1.836, "Al92": 1.959}, "bond_angles_degrees": [105, 115, 124], "iao_charge": -0.78, "O 1s shift, eV": {"HSE06": 1.44, "r²SCAN": 1.41, "PBEsol": 1.31}, "parts_of_PBEsol's_shift_eV": {"initial_state": 1.18, "final_state": 0.13}}, {"atom": "Al85", "place": "2.0 Å into the amorphous Al₂O₃ from interface 1", "bonds_angstrom": {"O137": 1.729, "O203": 1.754, "O115": 1.836, "O136": 1.841}, "iao_charge": 1.38, "Al 2p shift, eV": {"HSE06": 0.54, "r²SCAN": 0.51, "PBEsol": 0.51}, "parts_of_PBEsol's_shift_eV": {"initial_state": 0.51, "final_state": 0.0}}], "with_the_defect": [{"charge": "−1", "net_spin_moment_mu_B": 0, "Fermi levels at which our DFT code's HSE06 has it lowest of the charges that stayed at the defect, in eV over the valence edge of monolayer WSe₂ where that layer comes nearest, in a gap of 1.75 eV": [0.0, 1.75], "place": "1.3 Å into the amorphous Al₂O₃ from interface 1", "new_bonds_angstrom": {"Al98–O114": 1.95}, "broken_bonds_angstrom": {"Al74–O200": 2.88}, "atoms_with_a_hole": [{"atom": "O115", "which": "0.0 Å from the defect's centre", "place": "1.3 Å into the amorphous Al₂O₃ from interface 1", "bonds_angstrom": {"Al85": 1.709, "Al92": 1.747}, "bond_angles_degrees": [132], "iao_charge": -0.96, "O 1s shift, eV": {"HSE06": -2.29, "r²SCAN": -2.27, "PBEsol": -2.17}, "parts_of_PBEsol's_shift_eV": {"initial_state": -1.66, "final_state": -0.51}, "change_eV": {"HSE06": -3.73, "r²SCAN": -3.68, "PBEsol": -3.47}, "parts_of_PBEsol's_change_eV": {"initial_state": -2.84, "final_state": -0.63}, "size_check_eV": -0.01}, {"atom": "Al85", "which": "1.7 Å from the defect's centre", "place": "2.0 Å into the amorphous Al₂O₃ from interface 1", "bonds_angstrom": {"O115": 1.709, "O137": 1.765, "O203": 1.805, "O136": 1.889}, "iao_charge": 1.33, "Al 2p shift, eV": {"HSE06": -0.68, "r²SCAN": -0.68, "PBEsol": -0.62}, "parts_of_PBEsol's_shift_eV": {"initial_state": -0.58, "final_state": -0.04}, "change_eV": {"HSE06": -1.22, "r²SCAN": -1.19, "PBEsol": -1.12}, "parts_of_PBEsol's_change_eV": {"initial_state": -1.09, "final_state": -0.03}, "size_check_eV": -0.01}], "near_atoms_angstrom": {"O115": [0.0, 0.0, 0.0], "Al85": [-1.42, -0.65, 0.7], "Al92": [1.14, 1.19, 0.57], "O114": [-0.1, 2.53, 0.78], "O137": [-0.88, -1.65, 2.05], "O203": [-2.58, 0.71, 0.92], "O208": [1.55, 0.85, 2.34], "O116": [2.9, 0.59, 0.0], "Al69": [-1.73, 2.24, 1.27], "Se39": [-1.43, -0.39, -2.8], "O136": [-2.59, -2.09, 0.36], "Se46": [1.86, -0.39, -2.77], "O180": [-0.01, -3.63, 0.39], "O147": [2.26, 2.89, 0.33], "Se18": [0.23, 2.47, -2.76], "Al108": [-1.47, -3.3, 1.14], "Al50": [1.66, -0.69, 3.34]}, "PBEsol's initial-state changes of the near atoms' lines, with no hole, eV": {"O115 1s": -2.84, "Al85 2p": -1.09, "Al92 2p": -0.69, "O114 1s": 0.07, "O137 1s": -0.39, "O203 1s": -0.5, "O208 1s": -0.34, "O116 1s": -0.56, "Al69 2p": -0.04, "Se39 3d": -0.23, "O136 1s": -0.44, "Se46 3d": -0.25, "O180 1s": -0.59, "O147 1s": -0.61, "Se18 3d": -0.17, "Al108 2p": -0.41, "Al50 2p": -0.21}}], "agreement_of_the_functionals_on_the_changes": {"margin": 0.1, "all methods": {"on_each_atom's_sign": {"agree": 2, "disagree": 0}, "on_each_pair's_order": {"agree": 1, "disagree": 0}}, "r²SCAN against HSE06": {"on_each_atom's_sign": {"agree": 2, "disagree": 0}, "on_each_pair's_order": {"agree": 1, "disagree": 0}, "mean_difference": 0.04, "mean_absolute_difference_as_percent_of_the_mean_size": 1.6, "mean_absolute_difference_in_changes_between_atoms_as_percent_of_their_mean_size": 0.8}, "PBEsol against HSE06": {"on_each_atom's_sign": {"agree": 2, "disagree": 0}, "on_each_pair's_order": {"agree": 1, "disagree": 0}, "mean_difference": 0.18, "mean_absolute_difference_as_percent_of_the_mean_size": 7.3, "mean_absolute_difference_in_changes_between_atoms_as_percent_of_their_mean_size": 6.4}}, "median minutes for one hole on 32 CPUs, with each functional starting from the last one's orbitals": {"PBEsol": 2.8, "r²SCAN": 4.1, "HSE06": 16.4}, "run_times": ["single points of the ground state in VASP, in PBEsol, then r²SCAN, then HSE06, 2 runs (219 to 220 atoms): 1,579 to 2,645 s each on 32 vCPUs (AMD EPYC).", "single points with a core hole in VASP, in PBEsol, then r²SCAN, then HSE06, 10 runs (219 to 220 atoms): 1,110 to 1,625 s each on 32 vCPUs (AMD EPYC, Intel Xeon)."]}